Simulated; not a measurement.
{"formula": "Sc6Ga2CN", "space_group": "Fm-3m", "property": "electric field gradients and quadrupole couplings", "method": {"name": "r²SCAN", "program": "dft", "known_error": "In our tests on 74 crystals, 83 quadrupole couplings of various elements lay typically 10% from the measured ones, and within 25% four times in five, though small ones can be far off."}, "notes": ["The gradients are for atoms at rest. Vzz is the tensor's principal value of largest size. A coupling is the size of eQVzz/h, for the isotope's tabulated quadrupole moment Q (Stone, IAEA, INDC(NDS)-0833, 2021)."], "structure": {"cell": {"a": 8.832}, "sites": [["Sc", "24e", 0.2507, 0, 0], ["Ga", "8c", 0.25, 0.25, 0.25], ["C", "4a", 0, 0, 0], ["N", "4b", 0.5, 0.5, 0.5]], "relaxed_in": "r²SCAN", "starting_structure": "a calculated one from the Alexandria database"}, "values": {"sites": {"Sc": {"Vzz_1e21_V_per_m2": -9.69, "asymmetry": 0.0, "Vzz_axis": "along ⟨100⟩ (along its bonds to C and N)", "isotope": "45Sc", "quadrupole_coupling_size_MHz": 51.5, "highest_NQR_line_MHz": 11.0}, "Ga": {"Vzz_1e21_V_per_m2": 0.0}, "C": {"Vzz_1e21_V_per_m2": 0.0}, "N": {"Vzz_1e21_V_per_m2": 0.0}}}, "ground_state": {"method": "r²SCAN", "program": "dft", "energy_above_hull_meV_per_atom": 0, "magnetic_order": "none"}, "notes_on_the_results": {"notes": ["Among the atoms of Sc, Vzz lies along 3 different directions."]}, "run_times": {"this_property": ["r²SCAN single point with electric field gradients, 2 runs (10 atoms): 11 s (10×10×10 k-mesh) and 16 s (13×13×13 k-mesh) on 4 vCPUs (AMD EPYC)."]}}